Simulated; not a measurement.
{"formula": "CH3LiO3", "space_group": "Pna2_1", "property": "electric field gradients and quadrupole couplings", "method": {"name": "r²SCAN+rVV10", "program": "dft", "known_error": "In our tests on 74 crystals, 83 quadrupole couplings of various elements lay typically 10% from the measured ones, and within 25% four times in five, though small ones can be far off."}, "notes": ["The gradients are for atoms at rest. Vzz is the tensor's principal value of largest size. A coupling is the size of eQVzz/h, for the isotope's tabulated quadrupole moment Q (Stone, IAEA, INDC(NDS)-0833, 2021). A site's number counts its element's sites in the structure's order.", "Our tests had no ²H. Where water or a CH₃, NH₃ or NH₄ group turns, a measured coupling is an average, and can be far smaller.", "The remaining notes are on the crystal's structure and ground state.", "The gap in r²SCAN+rVV10 is typically 20 to 30% too narrow, by our tests."], "caution": "Some of these results are doubtful; see the notes after them.", "values": {"sites": {"Li": {"Vzz_1e21_V_per_m2": -0.051, "asymmetry": 0.61, "Vzz_axis": "at 72° to its shortest bond (to O)", "isotope": "7Li", "quadrupole_coupling_size_MHz": 0.05, "highest_NQR_line_MHz": 0.026}, "H1": {"Vzz_1e21_V_per_m2": 3.39, "asymmetry": 0.12, "isotope": "2H", "quadrupole_coupling_size_MHz": 0.234, "highest_NQR_line_MHz": 0.183}, "H2": {"Vzz_1e21_V_per_m2": 2.89, "asymmetry": 0.14, "isotope": "2H", "quadrupole_coupling_size_MHz": 0.199, "highest_NQR_line_MHz": 0.156}, "H3": {"Vzz_1e21_V_per_m2": 2.52, "asymmetry": 0.05, "isotope": "2H", "quadrupole_coupling_size_MHz": 0.174, "highest_NQR_line_MHz": 0.133}, "C": {"Vzz_1e21_V_per_m2": 4.24, "asymmetry": 0.42}, "O1": {"Vzz_1e21_V_per_m2": -12.2, "asymmetry": 0.87, "isotope": "17O", "quadrupole_coupling_size_MHz": 7.55, "highest_NQR_line_MHz": 2.04}, "O2": {"Vzz_1e21_V_per_m2": -12.6, "asymmetry": 0.55, "isotope": "17O", "quadrupole_coupling_size_MHz": 7.83, "highest_NQR_line_MHz": 2.23}, "O3": {"Vzz_1e21_V_per_m2": -12.0, "asymmetry": 0.54, "isotope": "17O", "quadrupole_coupling_size_MHz": 7.43, "highest_NQR_line_MHz": 2.12}}}, "structure": {"cell": {"a": 9.917, "b": 6.206, "c": 4.759}, "sites": [["Li", "4a", 0.0515, 0.114, 0], ["H", "4a", 0.0196, 0.5197, 0.3843], ["H", "4a", 0.1275, 0.6038, 0.6046], ["H", "4a", 0.2087, 0.6482, 0.1068], ["C", "4a", 0.2008, 0.1083, 0.4821], ["O", "4a", 0.0301, 0.6055, 0.5561], ["O", "4a", 0.0917, 0.0815, 0.6115], ["O", "4a", 0.2142, 0.0943, 0.2199]], "relaxed_in": "r²SCAN+rVV10", "starting_structure": "a calculated one from the Materials Project"}, "ground_state": {"method": "r²SCAN+rVV10", "program": "dft", "energy_above_hull_meV_per_atom": 68, "magnetic_order": "none"}, "notes_on_the_results": {"notes": ["Where the asymmetry is near 1, Vzz's sign and axis say little."]}, "run_times": {"this_property": ["r²SCAN+rVV10 single point with electric field gradients (32 atoms, 120 k-points): 10 s on 16 vCPUs (AMD EPYC)."]}}